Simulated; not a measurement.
{"formula": "CaPuO2Br", "space_group": "P2_1/m", "property": "magnetic ground state among collinear orders", "method": {"name": "r²SCAN+U (U = 1 eV on Pu)", "program": "dft", "known_error": "Our tests don't give its error for the magnetic order of a compound of Np or Pu, and it can choose the wrong order, or give one to a crystal that really has none."}, "notes": ["The moments are spins alone, and a site's is that within a sphere whose radius is about 0.4 of its atom's shortest bond.", "A label such as O1 counts that element's sites, in the structure's order.", "The values with spin–orbit coupling rest on a further run, with no atom moved and the spins started along c. All the others leave it out. A small change in an actinide's spin doesn't show that the coupling matters little.", "The moments on plutonium are the spins alone, without the orbital moment, which opposes the spin and is usually as large or larger. The real moments on plutonium, and their order, may be quite different, or they may vanish. With five 5f electrons plutonium's real moment is about 1 μB at most, and with six it is zero, so a larger spin here doesn't mean a larger real moment.", "With spin–orbit coupling a gap in r²SCAN+U is usually too narrow, so it needn't be nearer the real one than the gap without."], "caution": "Some of these results are doubtful; see the notes after them.", "values": {"magnetic_order": "antiferromagnetic", "kind_of_order_is_decided_in_this_method": true, "net_moment_μB_per_formula_unit": 0.0, "site_moments_μB": {"Pu": [4.19, -4.19], "O1": [0.05, -0.05]}, "with_spin_orbit": {"sizes_of_spin_moments_μB": {"Pu": 4.03}}, "without_it_on_the_same_k_points": {"sizes_of_spin_moments_μB": {"Pu": 4.19}}, "list_of_orders": [{"order": "the ground state's order (spins opposed in none of the Pu–Pu pairs at 3.66 Å, none at 4.22 Å, all at 4.79 Å and all at 6.61 Å)", "energy_meV_per_magnetic_atom": -0.9}, {"order": "spins opposed in none of the Pu–Pu pairs at 3.66 Å, none at 4.22 Å, all at 4.79 Å and none at 6.61 Å", "energy_meV_per_magnetic_atom": -0.8}, {"order": "parallel spins", "energy_meV_per_magnetic_atom": 0}, {"order": "spins opposed in none of the Pu–Pu pairs at 3.66 Å, none at 4.22 Å, none at 4.79 Å and all at 6.61 Å", "energy_meV_per_magnetic_atom": 0.1}, {"order": "spins opposed in all of the Pu–Pu pairs at 3.66 Å, none at 4.22 Å, all at 4.79 Å and all at 6.61 Å", "energy_meV_per_magnetic_atom": 6.6}]}, "structure": {"cell": {"a": 6.693, "b": 4.216, "c": 7.87, "beta": 103.9}, "sites": [["Ca", "2e", 0.1403, 0.25, 0.4044], ["Pu", "2e", 0.1702, 0.25, 0.9069], ["O", "2e", 0.9684, 0.25, 0.1069], ["O", "2e", 0.9923, 0.25, 0.6359], ["Br", "2e", 0.5272, 0.25, 0.2589]], "relaxed_in": "r²SCAN+U (U = 1 eV on Pu)", "starting_structure": "a calculated one from the Open Quantum Materials Database"}, "ground_state": {"method": "r²SCAN+U", "program": "dft", "energy_above_hull_meV_per_atom": 21}, "notes_on_the_results": {"notes": ["By their coarse meshes of k-points, the list's energies can be several meV off.", "Spins are parallel out to 4.22 Å, and opposed in all of the Pu–Pu pairs at 4.79 Å and in all at 6.61 Å. The spins form (1 0 −1) layers 2.7 to 3.0 Å apart, two up and two down.", "This is the lowest state found from 11 collinear starts. The list's distances and energies, per Pu, are from rougher runs with fewer k-points, on the structure relaxed from parallel spins. With the full k-points, and relaxed only where that promised a gain, this state lies 0.9 meV per Pu below parallel spins. Relaxing this order promised next to no gain, so its structure is the one to which the parallel start relaxed. The list leaves out further states, from +3.3 up.", "An order of the f orbitals shifts atoms by up to 0.05 Å, which is averaged out in the structure that is given. Before that averaging, Pu has 4 O at 2.18 to 2.32 Å.", "The electrons with a U may settle in several states, and this is the lowest that a search found in this cell. The orbitals with a U have less symmetry than the starting structure, and the atoms were free to follow."]}}